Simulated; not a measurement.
{"series": "the step X–H + H in a bond of the channel → bare X + H₂, in a cell of charge +1 (X is the site's own atom), at the dangling bonds in a stack of SiO₂ on relaxed Si₀.₂₅Ge₀.₇₅(001)", "what_changes": "the site", "about": "These values are gathered from the members' own records, and the series may have further members that aren't given here. A pair of members is compared in the methods that have both. The methods disagree on it if two put it in opposite orders, each by more than any stated margin, and it's otherwise too close to tell if one is within that margin. Signs are counted likewise. A percentage is null where the mean size is within the margin. Agreement between methods doesn't show that they're right.", "quantities": [{"quantity": "the barrier from the start, in eV", "methods_and_checks": ["Plane-wave PAW DFT, with waves that fade out about a cutoff of 510 eV and end at 561, the one k-point (¼, ¼, ¼) and 0.01 eV of Gaussian smearing. A learned potential proposed each route, and r²SCAN and HSE06 each relaxed its ends and its elastic band, unless a member's note says otherwise. The other hybrids are single points on HSE06's path, and the other functionals on r²SCAN's. Each member has its own lowest route, so the partner atoms can differ, as well as what the series changes. A route has a start and an end. Each is this route's own local minimum, with the reactants or the products side by side, and their lowest form can lie well under it. A site alone was relaxed once from the clean stack's structure, with no search for lower forms. Against 10 measured activation energies of H₂'s reaction with dangling bonds and of the H's loss, with zero-point terms, HSE06 was 0.35 eV off on average (16% of their size). That missed our marks, but beat predicting no change between like cases. The others' mean misses were: HISS 0.36 eV (17%), r²SCAN 0.39 eV (18%). At the Si and Ge of a channel, its barriers counted from H₂ in the gas were on average 0.33 eV too low (21%), and its energies to free an H atom 0.48 eV too high (18%). Some of the measured barriers count from H₂ dissolved in the oxide, which could move that first error by 0.1 eV (6%) either way. Those are all in Si, SiGe, SiC or SiO₂, and no other material's, passivant's or step's energy was checked. For SiO₂ on relaxed Si₀.₂₅Ge₀.₇₅(001), the HSE06 barrier for electrons from Si₀.₂₅Ge₀.₇₅ into amorphous SiO₂, as a mean over its interfaces, is 0.81 eV (26%) under one laboratory's measurement. On SiO₂ on relaxed Si₀.₂₅Ge₀.₇₅(001): The alloy's order has two planes of pure Ge and two of half Ge in turn, which a trend with depth will follow."], "members": [{"member": "a dangling bond on Ge, backed by two Ge and one Si, at H109, 0.5 Å into the Si₀.₂₅Ge₀.₇₅ from interface 2, relaxed Si₀.₂₅Ge₀.₇₅(001) under SiO₂", "HSE06": 1.42, "HISS": 1.67, "r²SCAN": 1.31}, {"member": "a dangling bond on Ge, backed by two Ge and one Si, at H112, 0.5 Å into the Si₀.₂₅Ge₀.₇₅ from interface 2, relaxed Si₀.₂₅Ge₀.₇₅(001) under SiO₂", "note": "In r²SCAN another route's start, with the reactants placed otherwise, lies 0.10 eV under this one's, so the barrier from there is that much higher.", "HSE06": 0.96, "HISS": 1.09, "r²SCAN": 0.96}, {"member": "a dangling bond on Ge, backed by two Si and one Ge, at H106, 0.9 Å into the Si₀.₂₅Ge₀.₇₅ from interface 1, relaxed Si₀.₂₅Ge₀.₇₅(001) under SiO₂", "HSE06": 1.11, "HISS": 1.39, "r²SCAN": 0.94}, {"member": "a dangling bond on Ge, backed by two Si and one Ge, at H107, 1.4 Å into the Si₀.₂₅Ge₀.₇₅ from interface 1, relaxed Si₀.₂₅Ge₀.₇₅(001) under SiO₂", "note": "In r²SCAN another route's start, with the reactants placed otherwise, lies 0.06 eV under this one's, so the barrier from there is that much higher.", "HSE06": 0.8, "HISS": 0.95, "r²SCAN": 0.77}], "agreement": {"margin": 0.05, "all methods": {"on_each_member's_sign": {"agree": 4, "disagree": 0}, "on_each_pair's_order": {"agree": 5, "disagree": 0, "too_close_to_tell": 1}}, "HISS against HSE06": {"on_each_member's_sign": {"agree": 4, "disagree": 0}, "on_each_pair's_order": {"agree": 6, "disagree": 0}, "mean_difference": 0.202, "mean_absolute_difference_as_percent_of_the_mean_size": 18.9, "mean_absolute_difference_in_changes_between_members_as_percent_of_their_mean_size": 27.4}, "r²SCAN against HSE06": {"on_each_member's_sign": {"agree": 4, "disagree": 0}, "on_each_pair's_order": {"agree": 5, "disagree": 0, "too_close_to_tell": 1}, "mean_difference": -0.0775, "mean_absolute_difference_as_percent_of_the_mean_size": 7.2, "mean_absolute_difference_in_changes_between_members_as_percent_of_their_mean_size": 29.4}}}, {"quantity": "the reverse barrier, in eV", "methods_and_checks": ["Plane-wave PAW DFT, with waves that fade out about a cutoff of 510 eV and end at 561, the one k-point (¼, ¼, ¼) and 0.01 eV of Gaussian smearing. A learned potential proposed each route, and r²SCAN and HSE06 each relaxed its ends and its elastic band, unless a member's note says otherwise. The other hybrids are single points on HSE06's path, and the other functionals on r²SCAN's. Each member has its own lowest route, so the partner atoms can differ, as well as what the series changes. A route has a start and an end. Each is this route's own local minimum, with the reactants or the products side by side, and their lowest form can lie well under it. A site alone was relaxed once from the clean stack's structure, with no search for lower forms. Against 10 measured activation energies of H₂'s reaction with dangling bonds and of the H's loss, with zero-point terms, HSE06 was 0.35 eV off on average (16% of their size). That missed our marks, but beat predicting no change between like cases. The others' mean misses were: HISS 0.36 eV (17%), r²SCAN 0.39 eV (18%). At the Si and Ge of a channel, its barriers counted from H₂ in the gas were on average 0.33 eV too low (21%), and its energies to free an H atom 0.48 eV too high (18%). Some of the measured barriers count from H₂ dissolved in the oxide, which could move that first error by 0.1 eV (6%) either way. Those are all in Si, SiGe, SiC or SiO₂, and no other material's, passivant's or step's energy was checked. For SiO₂ on relaxed Si₀.₂₅Ge₀.₇₅(001), the HSE06 barrier for electrons from Si₀.₂₅Ge₀.₇₅ into amorphous SiO₂, as a mean over its interfaces, is 0.81 eV (26%) under one laboratory's measurement. On SiO₂ on relaxed Si₀.₂₅Ge₀.₇₅(001): The alloy's order has two planes of pure Ge and two of half Ge in turn, which a trend with depth will follow."], "members": [{"member": "a dangling bond on Ge, backed by two Ge and one Si, at H109, 0.5 Å into the Si₀.₂₅Ge₀.₇₅ from interface 2, relaxed Si₀.₂₅Ge₀.₇₅(001) under SiO₂", "HSE06": 0.73, "HISS": 0.87, "r²SCAN": 0.57}, {"member": "a dangling bond on Ge, backed by two Ge and one Si, at H112, 0.5 Å into the Si₀.₂₅Ge₀.₇₅ from interface 2, relaxed Si₀.₂₅Ge₀.₇₅(001) under SiO₂", "note": "In r²SCAN another route's start, with the reactants placed otherwise, lies 0.10 eV under this one's, so the barrier from there is that much higher.", "HSE06": 0.77, "HISS": 0.79, "r²SCAN": 0.82}, {"member": "a dangling bond on Ge, backed by two Si and one Ge, at H106, 0.9 Å into the Si₀.₂₅Ge₀.₇₅ from interface 1, relaxed Si₀.₂₅Ge₀.₇₅(001) under SiO₂", "HSE06": 0.44, "HISS": 0.63, "r²SCAN": 0.25}, {"member": "a dangling bond on Ge, backed by two Si and one Ge, at H107, 1.4 Å into the Si₀.₂₅Ge₀.₇₅ from interface 1, relaxed Si₀.₂₅Ge₀.₇₅(001) under SiO₂", "note": "In r²SCAN another route's start, with the reactants placed otherwise, lies 0.06 eV under this one's, so the barrier from there is that much higher.", "HSE06": 0.88, "HISS": 0.96, "r²SCAN": 0.88}], "agreement": {"margin": 0.05, "all methods": {"on_each_member's_sign": {"agree": 4, "disagree": 0}, "on_each_pair's_order": {"agree": 5, "disagree": 1}}, "HISS against HSE06": {"on_each_member's_sign": {"agree": 4, "disagree": 0}, "on_each_pair's_order": {"agree": 5, "disagree": 0, "too_close_to_tell": 1}, "mean_difference": 0.107, "mean_absolute_difference_as_percent_of_the_mean_size": 15.2, "mean_absolute_difference_in_changes_between_members_as_percent_of_their_mean_size": 41.9}, "r²SCAN against HSE06": {"on_each_member's_sign": {"agree": 4, "disagree": 0}, "on_each_pair's_order": {"agree": 5, "disagree": 0, "too_close_to_tell": 1}, "mean_difference": -0.075, "mean_absolute_difference_as_percent_of_the_mean_size": 14.2, "mean_absolute_difference_in_changes_between_members_as_percent_of_their_mean_size": 64.7}}}, {"quantity": "the reaction energy, in eV", "methods_and_checks": ["Plane-wave PAW DFT, with waves that fade out about a cutoff of 510 eV and end at 561, the one k-point (¼, ¼, ¼) and 0.01 eV of Gaussian smearing. A learned potential proposed each route, and r²SCAN and HSE06 each relaxed its ends and its elastic band, unless a member's note says otherwise. The other hybrids are single points on HSE06's path, and the other functionals on r²SCAN's. Each member has its own lowest route, so the partner atoms can differ, as well as what the series changes. A route has a start and an end. Each is this route's own local minimum, with the reactants or the products side by side, and their lowest form can lie well under it. A site alone was relaxed once from the clean stack's structure, with no search for lower forms. Against 10 measured activation energies of H₂'s reaction with dangling bonds and of the H's loss, with zero-point terms, HSE06 was 0.35 eV off on average (16% of their size). That missed our marks, but beat predicting no change between like cases. The others' mean misses were: HISS 0.36 eV (17%), r²SCAN 0.39 eV (18%). At the Si and Ge of a channel, its barriers counted from H₂ in the gas were on average 0.33 eV too low (21%), and its energies to free an H atom 0.48 eV too high (18%). Some of the measured barriers count from H₂ dissolved in the oxide, which could move that first error by 0.1 eV (6%) either way. Those are all in Si, SiGe, SiC or SiO₂, and no other material's, passivant's or step's energy was checked. For SiO₂ on relaxed Si₀.₂₅Ge₀.₇₅(001), the HSE06 barrier for electrons from Si₀.₂₅Ge₀.₇₅ into amorphous SiO₂, as a mean over its interfaces, is 0.81 eV (26%) under one laboratory's measurement. On SiO₂ on relaxed Si₀.₂₅Ge₀.₇₅(001): The alloy's order has two planes of pure Ge and two of half Ge in turn, which a trend with depth will follow."], "members": [{"member": "a dangling bond on Ge, backed by two Ge and one Si, at H109, 0.5 Å into the Si₀.₂₅Ge₀.₇₅ from interface 2, relaxed Si₀.₂₅Ge₀.₇₅(001) under SiO₂", "HSE06": 0.69, "HISS": 0.79, "r²SCAN": 0.74}, {"member": "a dangling bond on Ge, backed by two Ge and one Si, at H112, 0.5 Å into the Si₀.₂₅Ge₀.₇₅ from interface 2, relaxed Si₀.₂₅Ge₀.₇₅(001) under SiO₂", "note": "In r²SCAN another route's start, with the reactants placed otherwise, lies 0.10 eV under this one's, so the barrier from there is that much higher.", "HSE06": 0.18, "HISS": 0.3, "r²SCAN": 0.14}, {"member": "a dangling bond on Ge, backed by two Si and one Ge, at H106, 0.9 Å into the Si₀.₂₅Ge₀.₇₅ from interface 1, relaxed Si₀.₂₅Ge₀.₇₅(001) under SiO₂", "HSE06": 0.67, "HISS": 0.76, "r²SCAN": 0.69}, {"member": "a dangling bond on Ge, backed by two Si and one Ge, at H107, 1.4 Å into the Si₀.₂₅Ge₀.₇₅ from interface 1, relaxed Si₀.₂₅Ge₀.₇₅(001) under SiO₂", "note": "In r²SCAN another route's start, with the reactants placed otherwise, lies 0.06 eV under this one's, so the barrier from there is that much higher.", "HSE06": -0.09, "HISS": -0.01, "r²SCAN": -0.11}], "agreement": {"margin": 0.05, "all methods": {"on_each_member's_sign": {"agree": 3, "disagree": 0, "too_close_to_tell": 1}, "on_each_pair's_order": {"agree": 5, "disagree": 0, "too_close_to_tell": 1}}, "HISS against HSE06": {"on_each_member's_sign": {"agree": 3, "disagree": 0, "too_close_to_tell": 1}, "on_each_pair's_order": {"agree": 5, "disagree": 0, "too_close_to_tell": 1}, "mean_difference": 0.0975, "mean_absolute_difference_as_percent_of_the_mean_size": 23.9, "mean_absolute_difference_in_changes_between_members_as_percent_of_their_mean_size": 4.6}, "r²SCAN against HSE06": {"on_each_member's_sign": {"agree": 4, "disagree": 0}, "on_each_pair's_order": {"agree": 5, "disagree": 0, "too_close_to_tell": 1}, "mean_difference": 0.0025, "mean_absolute_difference_as_percent_of_the_mean_size": 8.0, "mean_absolute_difference_in_changes_between_members_as_percent_of_their_mean_size": 11.0}}}]}